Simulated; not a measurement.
{"formula": "Na3SiSe4", "space_group": "P2_1/c", "property": "point defect", "of": {"defect": "P on Se's site", "site": ["Se", "4e", 0.4791, 0.1512, 0.2202]}, "method": {"name": "r²SCAN+rVV10 supercell at one k-point, searched from several starting structures in PBEsol, corrected for its size, and set against HSE06's band edges", "program": "VASP 6.6.1, with our DFT code for the band edges and the permittivity, and pydefect 0.10.1 for the correction", "known_error": "Twenty-four acceptors' levels were 0.26 eV from measured ones on average, and mostly too deep; formation energies were 0.5 eV off for Schottky and Frenkel pairs, nearly all in halides, and a like calculation of neutral oxygen vacancies was 0.8 eV off."}, "notes": ["Charges from +1 to −1 were calculated, in a supercell of 128 atoms whose images lie 14.4 Å apart. There, at one mean-value k-point, away from Γ, VASP relaxed twelve defect structures with PBEsol, and then, with r²SCAN+rVV10, the best at each charge that the defect held. A relaxation stops, often at its first step in the second functional, once it is predicted to gain under 4 meV more in the first or 8 meV in the second, and that gain is counted. One that runs out of steps may have up to 50 meV left. The size correction (after Kumagai and Oba) uses a static permittivity of 8.1 to 8.5 by axis. Of three sites it is on the one that is lowest at a charge of −1, by 1.11 and 1.24 eV in PBEsol. Its other charges were started only there, and on another site its levels may differ. Of the eight sites that Se has, only three were calculated.", "The remaining notes are on the crystal's structure and ground state.", "The gap in r²SCAN+rVV10 is typically 20 to 30% too narrow, by our tests."], "caution": "Some of these results are doubtful; see the notes after them.", "values": {"host_band_gap_eV": 2.73, "stable_charges": [1, 0, -1], "transition_levels": [{"charges": "+1/0", "above_valence_band_eV": 0.48, "below_conduction_band_eV": 2.26}, {"charges": "0/-1", "above_valence_band_eV": 1.52, "below_conduction_band_eV": 1.22}], "formation_energy_with_fermi_level_at_valence_band_top_eV": {"+1": 1.47, "0": 1.95, "-1": 3.47}, "formation_energy_with_fermi_level_in_mid_gap_eV": 1.95, "growth_for_these_energies": {"favours_the_defect": "most", "chemical_potentials_from_elements_at_0_K_eV": {"P": -0.95, "Se": 0.0}, "in_equilibrium_with": ["elemental Se", "solid Na₄SiSe₄ (structure by analogy)", "solid Na₂SiSe₃ (structure by analogy)", "solid Na₃PSe₄ from the Materials Project"]}, "unpaired_electrons": {"+1": 0, "0": 1, "-1": 0}, "capture_of_a_carrier": {"charge_before": -1, "captures": "hole", "zero_phonon_line_eV": 1.52, "relaxation_energy_eV": 0.52, "mean_phonon_energy_meV": 33, "huang_rhys_factor": 15.7, "classical_barrier_to_nonradiative_capture_eV": 0.47, "emission_peak_if_radiative_eV": 0.99, "emission_width_at_300_K_eV": 0.41}}, "structure": {"cell": {"a": 7.256, "b": 16.859, "c": 13.624, "beta": 98.96}, "sites": [["Na", "4e", 0.0137, 0.202, 0.2848], ["Na", "4e", 0.0537, 0.5505, 0.7185], ["Na", "4e", 0.2468, 0.0659, 0.5004], ["Na", "4e", 0.2972, 0.6703, 0.9913], ["Na", "4e", 0.4278, 0.6118, 0.4788], ["Na", "4e", 0.4272, 0.1727, 0.7675], ["Si", "4e", 0.1128, 0.2243, 0.0277], ["Si", "4e", 0.3923, 0.5265, 0.231], ["Se", "4e", 0.058, 0.1812, 0.6365], ["Se", "4e", 0.1403, 0.6808, 0.5753], ["Se", "4e", 0.139, 0.5662, 0.1266], ["Se", "4e", 0.1975, 0.1077, 0.1177], ["Se", "4e", 0.3233, 0.0323, 0.8674], ["Se", "4e", 0.3362, 0.2341, 0.4431], ["Se", "4e", 0.4072, 0.5431, 0.8469], ["Se", "4e", 0.4791, 0.1512, 0.2202]], "relaxed_in": "r²SCAN+rVV10", "starting_structure": "a calculated one from the Materials Project"}, "ground_state": {"method": "r²SCAN+rVV10", "program": "our DFT code", "energy_above_hull_meV_per_atom": 1, "magnetic_order": "none"}, "notes_on_the_results": {"notes": ["Aligned by the mean electrostatic potential, HSE06's valence-band top lies 0.35 eV below r²SCAN+rVV10's, and its conduction-band bottom 0.35 eV above r²SCAN+rVV10's, whose gap is 2.04 eV with the supercell's settings. Unless it is said below, a deep level stays put while those edges move, so its depth changes by that edge's shift.", "At a charge of −1, it has 1 Si at 2.21 Å and 1 Se at 2.34 Å, where Se had 1 Si at 2.35 Å and 1 Se at 2.40 Å. At a charge of 0, with one unpaired electron and 60% of the atoms' spin on one P, it has 1 Se at 2.24 Å and 1 Si at 2.27 Å, where Se had 1 Si at 2.35 Å and 1 Se at 2.40 Å. At a charge of +1, it has 2 Se at 2.27 to 2.44 Å and 1 Si at 2.35 Å, where Se had 1 Si at 2.35 Å and 1 Se at 2.40 Å, and lies 0.6 Å off the site, and 2 Se atoms have moved 0.7 to 0.9 Å towards the defect's site.", "At a charge of −1 the defect can capture a hole from the valence-band top, which frees 1.52 eV. The atoms then move, by 4.9 amu^½ Å in mass-weighted distance, and give 0.52 eV to phonons, so the emission peaks at 0.99 eV. Of that relaxation, 0.15 eV is the correction for the cell's size, mostly for the ions' polarisation beyond it. The motion and its forces are only those within the cell. By the forces that set off that motion, the phonons' mean energy is 33 meV, and so the Huang–Rhys factor is 16. That makes the band 0.31 eV wide at half its height in the cold, and 0.41 eV at 300 K. The two states' parabolas cross 0.47 eV up, which is the classical barrier to capture without light. Any error in HSE06's gap passes into these energies. Stiff modes rule the phonons' mean energy, so the Huang–Rhys factor is a lower bound. The hole is taken from its band's edge, though by this method it first traps itself in this crystal, by 0.31 eV, which would lower the zero-phonon line by as much. In our tests in GaN, this method's emission peaks were 0.15 to 0.9 eV too low.", "Only the nearest neighbours are listed, so longer bonds may be left out. HSE06 often makes so wide a gap too narrow, by a few tenths of an eV or, in the widest, by over 2 eV, so levels may lie further from one edge or both than is given, and one just inside the true gap may be missed. The edges' error also passes into the formation energies of charged states, and of those with a shallow or localised carrier."]}, "run_times": {"this_property": ["Our DFT code, r²SCAN single point, 2 runs (64 atoms): 12 s (8 k-points) and 80 s (36 k-points) on 16 vCPUs.", "Our DFT code, r²SCAN single point with band energies, 3 runs (64 atoms): from 56 s (16 k-points, bands at 4 k-points) to 1.8 min (8 k-points, bands at 34 k-points) on 16 vCPUs (Intel Xeon), summing to 4.2 min.", "Our DFT code, HSE06 single point with band energies (64 atoms, 3 k-points, bands at 2 k-points): 11 min on 32 vCPUs (Intel Xeon).", "Our DFT code, r²SCAN DFPT Γ-point phonons, permittivity and Born charges with their ground state (64 atoms, 12 k-points, further k-points of its own for the field's response): 11 min on 16 vCPUs (AMD EPYC).", "pydefect, finite-size charge corrections, 12 runs: 2 to 3 s each on 4 vCPUs, summing to 29 s.", "Its runs, timed or not, include those on the perfect crystal, and any on an element, but not those behind its hull of competing phases."]}}